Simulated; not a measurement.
{"formula": "C12H6KN4O2S", "space_group": "P2_1/m", "property": "band gap", "method": {"name": "HSE06, without phonons or spin–orbit coupling", "program": "dft", "known_error": "We have no test on such magnets, and in our tests on 44 magnetic insulators of 3d metals HSE06 missed the measured gap by 0.7 eV on average."}, "notes": ["Whether the gap is direct is judged in the zone of the magnetic cell, which is twice as large as the crystal's primitive cell and folds its bands.", "The remaining notes are on the crystal's structure and ground state.", "r²SCAN+rVV10 can choose the wrong magnetic order, or give one to a crystal that really has none."], "values": {"band_gap_eV": 1.13, "gap_type": "indirect", "least_direct_gap_eV": 1.16}, "structure": {"cell": {"a": 9.536, "b": 6.463, "c": 9.754, "beta": 108.87}, "sites": [["K", "2e", 0.1414, 0.25, 0.1311], ["C", "2e", 0.2419, 0.25, 0.53], ["C", "2e", 0.3177, 0.25, 0.6791], ["C", "2e", 0.458, 0.25, 0.4734], ["C", "2e", 0.4701, 0.25, 0.7252], ["C", "2e", 0.5114, 0.25, 0.1214], ["C", "2e", 0.5313, 0.25, 0.3625], ["C", "2e", 0.5439, 0.25, 0.6221], ["C", "2e", 0.6648, 0.25, 0.1506], ["C", "2e", 0.688, 0.25, 0.4029], ["C", "2e", 0.7018, 0.25, 0.6625], ["C", "2e", 0.7538, 0.25, 0.2936], ["C", "2e", 0.7738, 0.25, 0.5532], ["O", "4f", 0.0421, 0.0634, 0.8456], ["N", "2e", 0.309, 0.25, 0.4298], ["N", "2e", 0.4461, 0.25, 0.2229], ["N", "2e", 0.7954, 0.25, 0.7985], ["N", "2e", 0.9214, 0.25, 0.6052], ["H", "2e", 0.1217, 0.25, 0.492], ["H", "2e", 0.2558, 0.25, 0.7546], ["H", "2e", 0.4367, 0.25, 0.0101], ["H", "2e", 0.5358, 0.25, 0.8387], ["H", "2e", 0.7127, 0.25, 0.0638], ["H", "2e", 0.8734, 0.25, 0.3229], ["S", "2e", 0.9616, 0.25, 0.7813]], "relaxed_in": "r²SCAN+rVV10", "starting_structure": "a measured one from the Crystallography Open Database"}, "ground_state": {"method": "r²SCAN+rVV10", "program": "dft", "energy_above_hull_meV_per_atom": 251, "band_gap_eV": 0.55, "magnetic_order": "antiferromagnetic"}, "notes_on_the_results": {"notes": ["The remaining notes are on the crystal's structure and ground state.", "Each spin is spread over several atoms or lies between them. The spin density's absolute value adds up to 1.32 μB per formula unit, and the moments within atomic spheres, without their signs, to 0.48. The state that counts as parallel spins has a net moment of 1.00 μB per formula unit, though part of that state's own spin density is opposed, so that its absolute value adds up to 1.33."]}, "run_times": {"this_property": ["HSE06 single point with band energies (104 atoms, 4 k-points, bands at 6 k-points, spin-polarised): 2.9 min on 32 vCPUs (Intel Xeon)."]}}